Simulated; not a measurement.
{"material": "amorphous Al₀.₇Sm₀.₃O₁.₅ on GaN", "family": "amorphous insulators on GaN and silicon carbide", "design": {"channel": "GaN", "host": "Al", "guest": "Sm", "share": 0.3, "nitrogen": 0}, "what": "one cell of amorphous Al₀.₇Sm₀.₃O₁.₅", "formula": "Al32Sm14O69", "method": "Quenched from the melt with the learned potential PET-MAD, which also gave the vibrations, and relaxed with its cell in r²SCAN (our DFT code). The gap with vibrations is from one snapshot, so its difference from the gap at rest is noisy. A gap is at Γ. It passes over one filled level for every 20 anions, and up to as many empty ones that are spread over fewer than ten atoms. Our DFT code is version 0.2.0, and VASP is version 6.6.1, in our patched build r10. PET-MAD gives forces in two ways, as the gradient of its energy and by a quicker direct prediction, which needn't agree with it. This cell was quenched with the gradient, and the glasses in the method's own check against measurements with the direct forces. The optical permittivity is from r²SCAN in VASP.", "check_against_measurements": {"summary": "Barriers for holes were compared with 18 photoemission values from three groups, mostly of simple oxides on GaN. A change of insulator within one group's values was 0.63 eV off, against 1.03 eV for predicting no change, but among the metal oxides alone it was hardly better than predicting no change. Barriers for electrons failed the same check (1.6 eV off, no better than no change), and oxynitrides, the interface's own dipole and the other properties are unchecked.", "properties": {"barrier for holes": {"bar": "missed, with an error in a change of 0.63 eV, where 0.5 was allowed and predicting no change gives 1.03", "least_change_taken_as_resolved": "0.65 eV"}}, "failed": {"barrier for electrons": "an error in a change of 1.63 eV, against a bar of 0.50 and 1.60 for predicting no change"}}, "known_limit": "Against 12 measured cases on GaN and SiC, ten of this method's conduction edges were within about 0.8 eV, as often high as low. MgO's was about 3 eV too low, and that of an oxide of Al and Ti 1.5 eV too high. So a change in the barrier for electrons between insulators was no better than predicting none. Where our DFT code holds a lanthanide's 4f shell in the core, it uses pslibrary's PAW files with an added f projector. That projector was set by agreement with VASP, so a repeat in VASP isn't wholly independent.", "caveats": ["The learned potential treated Sm as Y. DFT has Sm with its 4f shell in the core, so the edges leave out any 4f levels.", "By our own rule, a cell is partly crystallised if its cations' strongest Bragg peak is over half a perfect crystal's. Glassy ones have 0.15 to 0.4 of it, and some lie between.", "The hybrid's gaps of these glasses can miss those of real films by about 2 eV either way. Silica's is 9.9 eV against a measured 8.9 (Afanas'ev and Stesmans, 2000), and MgO's barriers on GaN are 2.3 eV for holes and 0.1 for electrons, against a measured 1.2 and 2.8 (Supardan and colleagues, 2019)."], "quench_ps": 14.4, "partly_crystallised": false, "density_g_cm3": 4.538, "optical_permittivity_zz": 3.071, "gap_ev": {"r2scan": 4.324, "hse06": 5.37, "dielectric_dependent_pbe0": 6.84, "dielectric_dependent_pbe0_with_vibrations": 6.62}, "cations": {"Al": {"anions_around": 4.219, "median_bond_angstrom": 1.779}, "Sm": {"anions_around": 6.786, "median_bond_angstrom": 2.391}}, "largest_force_left_ev_angstrom": 0.06, "structure_from_learned_potential": {"lattice_angstrom": [[11.339, 0.0, 0.0], [0.0, 11.339, 0.0], [0.0, 0.0, 11.339]], "sites_fractional": [["O", 0.3806, 0.9322, 0.5932], ["Al", 0.396, 0.7754, 0.5642], ["O", 0.91, 0.9298, 0.2358], ["O", 0.7647, 0.2301, 0.6015], ["Al", 0.9466, 0.2175, 0.0195], ["O", 0.9921, 0.8281, 0.4454], ["Sm", 0.0569, 0.9813, 0.1162], ["Sm", 0.9186, 0.602, 0.7113], ["Al", 0.4284, 0.6527, 0.7799], ["O", 0.2964, 0.4756, 0.5692], ["O", 0.331, 0.5226, 0.7879], ["Al", 0.608, 0.7444, 0.3474], ["O", 0.4032, 0.2416, 0.1608], ["Sm", 0.4681, 0.2003, 0.3496], ["O", 0.8105, 0.2872, 0.0237], ["Sm", 0.5145, 0.6276, 0.0648], ["Al", 0.6954, 0.977, 0.7505], ["Al", 0.3973, 0.3587, 0.5507], ["O", 0.4927, 0.8104, 0.4304], ["Sm", 0.1636, 0.9183, 0.4612], ["O", 0.2602, 0.7424, 0.49], ["O", 0.5629, 0.1947, 0.5267], ["O", 0.3472, 0.7707, 0.1094], ["O", 0.0434, 0.7294, 0.8069], ["O", 0.7661, 0.6534, 0.56], ["Sm", 0.7855, 0.1135, 0.2649], ["O", 0.1292, 0.6098, 0.6278], ["O", 0.1964, 0.8903, 0.2571], ["Al", 0.2217, 0.5853, 0.4805], ["O", 0.8515, 0.9965, 0.7444], ["O", 0.0882, 0.5107, 0.4215], ["Al", 0.0227, 0.2869, 0.2631], ["O", 0.8057, 0.4777, 0.8126], ["O", 0.1769, 0.2801, 0.2557], ["O", 0.9595, 0.2803, 0.4044], ["O", 0.92, 0.433, 0.6135], ["O", 0.2181, 0.5021, 0.0406], ["Al", 0.2003, 0.7653, 0.164], ["Sm", 0.3585, 0.1275, 0.9319], ["O", 0.9761, 0.5818, 0.9883], ["O", 0.8264, 0.0336, 0.443], ["Al", 0.4628, 0.5108, 0.3342], ["Al", 0.0541, 0.3222, 0.7946], ["O", 0.5729, 0.1669, 0.9776], ["Al", 0.6828, 0.2864, 0.4778], ["Al", 0.2867, 0.9523, 0.722], ["Sm", 0.97, 0.6574, 0.3395], ["O", 0.5739, 0.7628, 0.1957], ["O", 0.6663, 0.879, 0.6353], ["O", 0.7495, 0.8025, 0.3552], ["O", 0.3222, 0.5656, 0.357], ["Al", 0.8097, 0.3488, 0.7084], ["O", 0.0519, 0.3145, 0.9538], ["O", 0.4735, 0.3852, 0.418], ["Al", 0.159, 0.7456, 0.7032], ["Al", 0.2223, 0.1841, 0.6153], ["O", 0.7014, 0.6265, 0.0137], ["O", 0.6077, 0.4018, 0.0381], ["O", 0.8977, 0.8395, 0.9793], ["O", 0.2177, 0.1003, 0.0678], ["Al", 0.6667, 0.7269, 0.6515], ["Al", 0.961, 0.4228, 0.4643], ["O", 0.4011, 0.3295, 0.9362], ["Al", 0.09, 0.4744, 0.9684], ["Al", 0.7207, 0.5402, 0.4663], ["O", 0.3271, 0.2275, 0.5121], ["O", 0.084, 0.4772, 0.8085], ["O", 0.742, 0.698, 0.7822], ["O", 0.3232, 0.0755, 0.3027], ["Sm", 0.2032, 0.4791, 0.223], ["O", 0.1269, 0.6546, 0.2347], ["Sm", 0.7677, 0.8094, 0.1328], ["O", 0.5994, 0.5888, 0.37], ["Al", 0.4429, 0.4178, 0.8175], ["Al", 0.6954, 0.5773, 0.8648], ["O", 0.8505, 0.5064, 0.3891], ["Sm", 0.8375, 0.495, 0.1012], ["O", 0.1718, 0.3154, 0.6924], ["O", 0.9529, 0.0717, 0.967], ["O", 0.1115, 0.0975, 0.5464], ["Al", 0.3859, 0.8495, 0.9767], ["O", 0.6764, 0.4219, 0.5495], ["Al", 0.6117, 0.0255, 0.018], ["Al", 0.596, 0.2258, 0.6824], ["O", 0.6793, 0.2939, 0.7982], ["Al", 0.672, 0.2856, 0.9542], ["O", 0.4686, 0.9659, 0.0465], ["Al", 0.8648, 0.9672, 0.8976], ["O", 0.512, 0.6911, 0.6451], ["O", 0.5838, 0.0764, 0.719], ["O", 0.8594, 0.6574, 0.1909], ["O", 0.4701, 0.3312, 0.6907], ["Al", 0.464, 0.3568, 0.0791], ["O", 0.315, 0.7474, 0.7198], ["O", 0.1173, 0.8087, 0.0409], ["Al", 0.8679, 0.8973, 0.3847], ["O", 0.4627, 0.735, 0.9103], ["O", 0.9977, 0.4197, 0.185], ["O", 0.1529, 0.8941, 0.6616], ["O", 0.7055, 0.0033, 0.1344], ["Sm", 0.9239, 0.1146, 0.598], ["O", 0.441, 0.4815, 0.1786], ["O", 0.2815, 0.1096, 0.7406], ["Al", 0.2045, 0.4812, 0.6995], ["O", 0.9654, 0.1722, 0.1734], ["O", 0.9301, 0.2484, 0.7523], ["Al", 0.2662, 0.1712, 0.1956], ["O", 0.5442, 0.5378, 0.8401], ["O", 0.3166, 0.9374, 0.8746], ["O", 0.7015, 0.9593, 0.9061], ["Sm", 0.5551, 0.9933, 0.5273], ["O", 0.5543, 0.0275, 0.338], ["Sm", 0.4201, 0.916, 0.2485], ["Al", 0.0107, 0.7328, 0.9581], ["O", 0.68, 0.2574, 0.3279]]}, "structure_after_r2scan": {"lattice_angstrom": [[11.129, -0.221, 0.249], [-0.221, 11.709, -0.141], [0.249, -0.141, 11.446]], "sites_fractional": [["O", 0.3909, 0.9296, 0.6006], ["Al", 0.3991, 0.7757, 0.5707], ["O", 0.9051, 0.9351, 0.242], ["O", 0.7596, 0.2498, 0.6016], ["Al", 0.9495, 0.2162, 0.02], ["O", 0.9842, 0.8426, 0.4478], ["Sm", 0.0504, 0.9791, 0.1058], ["Sm", 0.9227, 0.6007, 0.7095], ["Al", 0.4322, 0.6482, 0.7742], ["O", 0.2978, 0.4746, 0.5674], ["O", 0.3345, 0.5176, 0.7859], ["Al", 0.598, 0.7403, 0.3484], ["O", 0.4059, 0.2366, 0.1572], ["Sm", 0.4631, 0.2005, 0.3543], ["O", 0.8131, 0.2794, 0.0186], ["Sm", 0.4906, 0.6284, 0.0585], ["Al", 0.7006, 0.9771, 0.7467], ["Al", 0.4014, 0.3637, 0.5541], ["O", 0.4886, 0.8113, 0.4332], ["Sm", 0.17, 0.9227, 0.464], ["O", 0.2545, 0.7388, 0.505], ["O", 0.5634, 0.1955, 0.5275], ["O", 0.3439, 0.7704, 0.0951], ["O", 0.053, 0.7266, 0.806], ["O", 0.7754, 0.656, 0.5497], ["Sm", 0.7688, 0.1065, 0.2659], ["O", 0.132, 0.6016, 0.6318], ["O", 0.2057, 0.8793, 0.2592], ["Al", 0.2228, 0.5829, 0.4858], ["O", 0.8598, 0.0019, 0.7399], ["O", 0.0859, 0.5138, 0.4232], ["Al", 0.017, 0.2855, 0.2595], ["O", 0.8038, 0.4781, 0.8189], ["O", 0.1743, 0.2796, 0.2525], ["O", 0.9589, 0.2809, 0.4055], ["O", 0.9168, 0.4312, 0.6117], ["O", 0.223, 0.516, 0.0359], ["Al", 0.1961, 0.7622, 0.161], ["Sm", 0.366, 0.1283, 0.9342], ["O", 0.9763, 0.5857, 0.9915], ["O", 0.8047, 0.0311, 0.4516], ["Al", 0.4625, 0.5085, 0.3353], ["Al", 0.0547, 0.3242, 0.8022], ["O", 0.5788, 0.1579, 0.9751], ["Al", 0.6802, 0.2986, 0.4787], ["Al", 0.289, 0.96, 0.7224], ["Sm", 0.9629, 0.6617, 0.3508], ["O", 0.5623, 0.7554, 0.2002], ["O", 0.674, 0.8735, 0.6392], ["O", 0.7371, 0.8106, 0.3581], ["O", 0.3258, 0.5711, 0.3601], ["Al", 0.8109, 0.3524, 0.7169], ["O", 0.0566, 0.3196, 0.9577], ["O", 0.4703, 0.3877, 0.4146], ["Al", 0.1685, 0.743, 0.6938], ["Al", 0.2272, 0.1863, 0.6255], ["O", 0.6954, 0.6281, 0.0151], ["O", 0.6188, 0.3921, 0.0461], ["O", 0.9062, 0.8468, 0.972], ["O", 0.2171, 0.0982, 0.072], ["Al", 0.6755, 0.7261, 0.6493], ["Al", 0.9565, 0.4222, 0.4617], ["O", 0.4092, 0.3336, 0.9414], ["Al", 0.0914, 0.4826, 0.9688], ["Al", 0.7142, 0.5419, 0.466], ["O", 0.328, 0.2339, 0.5171], ["O", 0.0828, 0.4757, 0.8112], ["O", 0.7427, 0.6904, 0.7777], ["O", 0.31, 0.076, 0.3038], ["Sm", 0.2029, 0.4796, 0.2228], ["O", 0.1246, 0.6532, 0.235], ["Sm", 0.7624, 0.8023, 0.1311], ["O", 0.5985, 0.5904, 0.3703], ["Al", 0.4436, 0.417, 0.819], ["Al", 0.6952, 0.5781, 0.8679], ["O", 0.8446, 0.4964, 0.3886], ["Sm", 0.8246, 0.4882, 0.1099], ["O", 0.1766, 0.3148, 0.7002], ["O", 0.9561, 0.0752, 0.9601], ["O", 0.1173, 0.0976, 0.557], ["Al", 0.3857, 0.8486, 0.9635], ["O", 0.6575, 0.4307, 0.5468], ["Al", 0.6154, 0.021, 0.0109], ["Al", 0.5979, 0.2256, 0.6808], ["O", 0.673, 0.296, 0.8011], ["Al", 0.6751, 0.28, 0.9538], ["O", 0.4684, 0.9612, 0.0388], ["Al", 0.8707, 0.968, 0.8898], ["O", 0.5195, 0.686, 0.6389], ["O", 0.5988, 0.0782, 0.7128], ["O", 0.8505, 0.6553, 0.201], ["O", 0.4693, 0.3304, 0.692], ["Al", 0.4683, 0.3549, 0.0837], ["O", 0.3217, 0.7372, 0.718], ["O", 0.1152, 0.8035, 0.0436], ["Al", 0.8598, 0.9027, 0.3888], ["O", 0.4652, 0.7378, 0.8983], ["O", 0.9944, 0.4141, 0.186], ["O", 0.1592, 0.8902, 0.6669], ["O", 0.7045, 0.9939, 0.1237], ["Sm", 0.9224, 0.1279, 0.5931], ["O", 0.4377, 0.4746, 0.1818], ["O", 0.2858, 0.1112, 0.7423], ["Al", 0.2064, 0.4804, 0.7006], ["O", 0.9605, 0.1725, 0.1699], ["O", 0.9261, 0.2566, 0.7561], ["Al", 0.2632, 0.1701, 0.1986], ["O", 0.5424, 0.5383, 0.8456], ["O", 0.3192, 0.9375, 0.8695], ["O", 0.7043, 0.9552, 0.8981], ["Sm", 0.5782, 0.9908, 0.518], ["O", 0.5611, 0.0337, 0.3273], ["Sm", 0.4186, 0.9155, 0.2397], ["Al", 0.0124, 0.7325, 0.9542], ["O", 0.6834, 0.2654, 0.3302]]}, "run_times": ["r²SCAN and HSE06 on the channel's crystal in our DFT code (4 atoms): 11 s on 16 vCPUs (Intel Xeon).", "melt and quench of the insulator on the channel with PET-MAD, 10 runs (302 atoms): 640 to 1,738 s each on 16 vCPUs (AMD EPYC, Intel Xeon).", "r²SCAN relaxation of the stack in our DFT code, 10 runs (392 atoms): 414 to 1,351 s each on 16 vCPUs (Intel Xeon).", "melt, quench and vibrations of the glass with PET-MAD, on its energy's gradient, 6 runs (115 atoms): 4,129 to 4,262 s each on 4 vCPUs (AMD EPYC).", "r²SCAN relaxation of the glass in our DFT code, 6 runs (115 atoms): 127 to 180 s each on 16 vCPUs (AMD EPYC, Intel Xeon).", "levels of the glass in our DFT code, once with HSE06 and twice with dielectric-dependent PBE0, 6 runs (115 atoms): 174 to 303 s each on 16 vCPUs (AMD EPYC, Intel Xeon)."]}